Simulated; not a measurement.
{"material": "amorphous Zn₄₄Si₃₀W₂₀In₆ oxide", "nominal_atomic_percent": {"In": 2.2, "O": 63.37, "Si": 10.99, "W": 7.33, "Zn": 16.12}, "how_its_cells_were_made": "The learned potential PET-MAD-S 1.6 cooled 6 melts of about 99 atoms (starting temperature 3100 to 4000 K) at 67 to 88 K/ps, with its pressure corrected to DFT's, to 45% of their starting temperature, and then to 300 K in a few ps. VASP, in r²SCAN+rVV10 without spin, then relaxed each glass's atoms and volume at 0 K. Springs kept the hot anions from pairing. So fast a quench leaves more disorder than a real glass has, and the composition may really crystallise or unmix.", "cells": 6, "density": {"method": "The volume that VASP's r²SCAN+rVV10 gave after the learned potential's quench.", "known_error": "It was 4% from the measured density (root mean square) in 45 oxide glasses and dense films.", "g_per_cm3": 4.89}, "thermal_conductivity": {"method": "Calculated by the harmonic theory of Allen and Feldman, in r²SCAN+rVV10 without spin, by our plane-wave PAW DFT code. That relaxed each cell's atoms again at its volume, to 0.003 eV/Å, and found its force constants by perturbation theory, at 500 eV and Γ. They were interpolated to 4×4×4 wavevectors, with the long-ranged forces of the Born charges. A mode's diffusivity sums its couplings to the others by the heat flux, and we gave that sum's delta function a Gaussian's standard deviation of 1.1 to 1.2 meV, which is four spacings of the lower half of the modes. The modes have Bose–Einstein statistics, and the structure is frozen at every temperature. Anharmonicity, the long free paths of sound waves, any electrons' heat and a film's interfaces are left out.", "known_error": "It usually reads low, and it failed its check on films. For about 55 bulk oxide glasses at room temperature, it gave a median 0.8 of the measured value, and 0.65 to 1.1 for eight in ten. About a quarter of those were measured as diffusivities, which we multiplied by our own heat capacities. For 19 oxide and nitride films the median was 0.8 too, but that range was 0.5 to 1.6, and it predicted the changes between one laboratory's films no better than assuming none. In–Zn and In–Ga–Zn oxides read 0.45 to 0.75, and no oxide of Hf or Zr could be checked. Other temperatures are nearly unchecked, and the cold values can be much lower still, as Si₃N₄'s was at 100 K.", "numerical_tests": "In tests on three to fourteen oxide cells each, other k-points, a higher cutoff or HSE06 moved the value at 300 K by under 2%. Twice the atoms moved Al₂O₃'s by 2%, and SiO₂'s by −1 ± 8%. VASP's force constants, with our own sum, agreed within 3% in two cells.", "cautions": ["Some of these results are doubtful; see the notes after them."], "at_300_k_w_per_m_k": 0.575, "its_standard_error_over_the_cells": 0.01, "by_cell_at_300_k_w_per_m_k": {"1": 0.618, "2": 0.556, "3": 0.581, "4": 0.576, "5": 0.528, "6": 0.59}, "thermal_diffusivity_at_300_k_mm2_per_s": 0.264, "by_temperature_w_per_m_k": {"100 K": 0.347, "150 K": 0.441, "200 K": 0.501, "250 K": 0.543, "300 K": 0.575, "400 K": 0.617, "500 K": 0.643, "600 K": 0.659}, "notes_on_the_results": {"cautions": ["In cell 2, some interpolated modes away from Γ are imaginary, and are left out."]}}, "minimum_thermal_conductivity": {"method": "Cahill and Pohl's formula, for comparison, with the speeds of sound from Voigt's averages of VASP's r²SCAN+rVV10 elastic constants. For those a learned potential proposed how the ions follow a strain.", "known_error": "For about 75 oxides and nitrides, the value at 300 K was a median 1.0 times the measured one, and 0.7 to 1.6 for eight in ten. Such cells' Young's moduli average about a fifth under the measured ones, so the speeds are probably a tenth low.", "longitudinal_and_transverse_speeds_km_per_s": [4.04, 2.19], "at_300_k_w_per_m_k": 0.77, "at_high_temperature_w_per_m_k": 0.83}, "thermodynamics": {"method": "Our harmonic sums over the same r²SCAN+rVV10 modes of our DFT code, at constant volume.", "known_error": "They weren't checked against measurements. They leave out anharmonicity, expansion, the glass transition and the configurational entropy.", "heat_capacity_j_per_g_k": {"100 K": 0.202, "150 K": 0.288, "200 K": 0.354, "250 K": 0.405, "300 K": 0.445, "400 K": 0.502, "500 K": 0.537, "600 K": 0.561}, "vibrational_entropy_at_300_k_j_per_k_and_mole_of_atoms": 20.1, "zero_point_energy_mev_per_atom": 78.4}, "vibrations": {"method": "Our sums over the same harmonic r²SCAN+rVV10 modes and Allen–Feldman diffusivities of our DFT code, with the cells pooled. A participation ratio is 1 where all atoms share a mode's energy equally.", "known_error": "They weren't checked against measurements. In four cells of various glasses, VASP's wavenumbers agreed within about 5 cm⁻¹ (root mean square). So small a cell describes the lowest band poorly, and overstates a localised mode's participation ratio.", "columns": ["per cent of the modes", "their mean diffusivity in mm²/s", "per cent of the conductivity at 300 K", "their mean participation ratio at Γ", "per cent of the infrared intensity at Γ, by the Born charges of every cell"], "by_wavenumber_per_cm": {"0 to 100": [11.9, 0.458, 29.0, 0.25, 0.9], "100 to 200": [18.2, 0.337, 31.4, 0.35, 3.9], "200 to 300": [14.1, 0.246, 16.6, 0.38, 6.2], "300 to 400": [12.9, 0.19, 10.5, 0.33, 7.4], "400 to 500": [10.7, 0.135, 5.4, 0.24, 7.2], "500 to 600": [7.1, 0.109, 2.4, 0.16, 8.7], "600 to 700": [3.7, 0.086, 0.8, 0.11, 6.8], "700 to 800": [4.2, 0.124, 1.0, 0.11, 13.0], "800 to 900": [5.3, 0.145, 1.2, 0.11, 18.3], "900 to 1000": [6.2, 0.149, 1.1, 0.13, 14.4], "1000 to 1100": [4.6, 0.139, 0.6, 0.1, 10.0], "1100 to 1200": [1.1, 0.085, 0.1, 0.04, 3.2]}}, "dielectric_response": {"method": "Perturbation theory in r²SCAN+rVV10 by our DFT code, on a shifted 2×2×2 mesh, with the ions' part from the harmonic modes at Γ. One soft mode can dominate that part in a cell, so these are medians over every cell.", "known_error": "These weren't themselves checked against measurements. In 356 oxide cells both constants were a median 2% above those of a method in VASP, whose static constant erred by about 25% against measured oxides. That one was 1.6 to 1.8 times too high for five of nine films with much La or Zr, and only 0.4 to 0.6 of the four highest measured constants, those of Nb₂O₅, SrTa₂O₆, LaLuO₃ and a bismuth borate.", "electronic_dielectric_constant": 3.2, "static_dielectric_constant": 9.84, "mean_born_charges_e": {"In": 3.51, "O": -1.8, "Si": 3.31, "W": 4.75, "Zn": 2.22}}, "run_times": ["r²SCAN+rVV10 relaxation, perturbation theory with a field and Allen–Feldman sums in our DFT code, 6 runs (98 to 102 atoms): 505 to 767 s each on 16 vCPUs (AMD EPYC)."]}